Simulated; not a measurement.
{"formula": "WSe2", "space_group": "P-6m2", "property": "spin–orbit splittings at the band edges", "method": {"name": "r²SCAN with spin–orbit coupling", "program": "dft", "known_error": "In our tests on 11 semiconductors with no atom heavier than tellurium, r²SCAN's split-off energies were typically 5% under the measured ones (in Carrier and Wei, arXiv:cond-mat/0403409), while its gaps are usually too narrow, and its spin splittings have had only one test against measurement (Sakano et al., arXiv:1205.3005)."}, "notes": ["The bands, and so the gap, were made self-consistent with spin–orbit coupling, with no atom moved.", "Coordinates of k are in the reciprocal axes of the conventional cell.", "The remaining notes are on the crystal's structure and ground state.", "The gap in r²SCAN+rVV10 is typically 20 to 30% too narrow, by our tests.", "With spin–orbit coupling a gap in r²SCAN+rVV10 is usually too narrow, so it needn't be nearer the real one than the gap without."], "values": {"r²SCAN_gap_without_the_coupling_eV": 1.49, "r²SCAN_gap_with_the_coupling_eV": 1.18, "valence_top_at": "H", "conduction_bottom_at": "near k = (0.18, 0.18, 0)", "valence_spin_splitting_meV": 490, "conduction_spin_splitting_meV": 190}, "measured": ["Measured on WSe2 (P-6m2): optical gap 1.66 eV (film, 1 layer, 300 K, micro-photoluminescence).", "Measured on WSe2 (P-6m2): optical gap 1.74 eV (film, 1 layer, 0 K, photoluminescence of the neutral exciton)."], "structure": {"cell": {"a": 3.297, "c": 7.185}, "sites": [["W", "1a", 0, 0, 0], ["Se", "2h", "1/3", "2/3", 0.2319]], "relaxed_in": "r²SCAN+rVV10", "starting_structure": "a calculated one from the Alexandria database"}, "ground_state": {"method": "r²SCAN+rVV10", "program": "dft", "energy_above_hull_meV_per_atom": 27, "magnetic_order": "none"}, "notes_on_the_results": {"notes": ["Without the coupling, neither edge is a threefold level that lies clear of the other bands, so no split-off energy is given.", "Spins at the valence edge: the band's two branches lie 491 meV apart, with their spins along [0 0 1]. The edge is a valley away from the k-points at which time reversal makes them meet, so it has no linear coefficient.", "Spins at the conduction edge: the band's two branches lie 193 meV apart, with their spins along [0 0 1]. The edge is a valley away from the k-points at which time reversal makes them meet, so it has no linear coefficient.", "The remaining notes are on the crystal's structure and ground state.", "The crystal lies 27 meV per atom above another structure of this formula, a measured one (COD 9012193) in space group P6_3/mmc."]}, "run_times": {"this_property": ["r²SCAN single point, 2 runs (3 atoms): 5 s (196 k-points) and 7 s (726 k-points) on 4 vCPUs (AMD EPYC).", "r²SCAN single point with band energies, 2 runs (3 atoms, 196 k-points): 6 s (bands at 13 k-points) and 8 s (bands at 105 k-points) on 4 vCPUs (AMD EPYC).", "r²SCAN+SOC single point with band energies (3 atoms, 196 k-points, with a search for the band edges over many further k-points): 18 s on 4 vCPUs (AMD EPYC).", "Together these used 2.9 vCPU-minutes."]}}